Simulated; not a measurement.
{"formula": "CaSi(PO4)2", "space_group": "C2/m", "property": "spin–orbit splittings at the band edges", "method": {"name": "r²SCAN with spin–orbit coupling", "program": "dft", "known_error": "In our tests on 11 semiconductors with no atom heavier than tellurium, r²SCAN's split-off energies were typically 5% under the measured ones (in Carrier and Wei, arXiv:cond-mat/0403409), while its gaps are usually too narrow, and its spin splittings have had only one test against measurement (Sakano et al., arXiv:1205.3005)."}, "notes": ["The bands, and so the gap, were made self-consistent with spin–orbit coupling, with no atom moved.", "The crystal has an inversion, which with time reversal keeps every level twofold, so no band's spins are split.", "Coordinates of k are in the reciprocal axes of the conventional cell.", "The remaining notes are on the crystal's structure and ground state.", "The gap in r²SCAN is typically 20 to 30% too narrow, by our tests."], "values": {"r²SCAN_gap_without_the_coupling_eV": 6.39, "r²SCAN_gap_with_the_coupling_eV": 6.39, "valence_top_at": "zone-boundary point k = (1, 0, 0)", "conduction_bottom_at": "Γ", "valence_spin_splitting_meV": 0, "valence_spin_splitting_coefficient_α_eV_Å": 0, "conduction_spin_splitting_meV": 0, "conduction_spin_splitting_coefficient_α_eV_Å": 0}, "structure": {"cell": {"a": 7.652, "b": 4.995, "c": 6.903, "beta": 93.08}, "sites": [["Ca", "2a", 0, 0, 0], ["Si", "2c", 0, 0, 0.5], ["P", "4i", 0.3628, 0, 0.7119], ["O", "4i", 0.2223, 0, 0.5475], ["O", "4i", 0.3015, 0, 0.9148], ["O", "8j", 0.0217, 0.2465, 0.313]], "relaxed_in": "r²SCAN", "starting_structure": "a calculated one from the Open Quantum Materials Database"}, "ground_state": {"method": "r²SCAN", "program": "dft", "energy_above_hull_meV_per_atom": 17, "magnetic_order": "none"}, "notes_on_the_results": {"notes": ["Without the coupling, neither edge is a threefold level that lies clear of the other bands, so no split-off energy is given."]}, "run_times": {"this_property": ["r²SCAN+SOC single point with band energies (12 atoms, 75 k-points, with a search for the band edges over many further k-points): 9 s on 16 vCPUs (AMD EPYC)."]}}